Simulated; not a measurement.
{"what": "One He atom of 25 eV hits bare W(100), along the normal, as an ion from a plasma would", "aimed_at": "point 21 of an evenly scattered sequence", "series": "Other records change one of the energy, the projectile, the angle, the aim and the surface.", "method": "Born–Oppenheimer dynamics on r²SCAN forces from plane-wave PAW DFT in VASP, at a cutoff of 400 eV, with the PAW files W_sv_GW and He_GW, one k-point off Γ, Gaussian smearing of 0.2 eV and no dipole correction. Our script moved the atoms by velocity Verlet, with a varying time step. The slab was relaxed in r²SCAN, to forces of 0.04 eV/Å, and starts at rest, with no thermal or zero-point motion. The He arrives as a neutral atom with 25 eV far from the surface, and stands for an ion that has been neutralised on its way in. The atoms at the slab's back are on weak springs, with friction and a mass of at least 16 daltons, so that they take up the shock as a deep solid would. Atoms over 3.6 Å to the side of the first contact have a weaker friction, which takes up what would have spread sideways, unless the projectile has touched them or they're off their sites. Spin-polarised states are tried as atoms come loose, but only for H and for those with two or more unpaired electrons when free, and not always for fast ones, which can be taken out from 1 Å beyond a bond's length. If a trial's state is lower, and the atom or group that gains the moment is loose, that gets the difference back as motion, having been pulled back by too high a state. Otherwise the difference is lost. Whatever comes clear of the slab is taken out of the cell, and its energy is corrected for the rest of its way by calculating it and the slab apart. The run ends 60 fs after the last atom had 1 eV or was on its way out, or at a limit of time or steps. It goes on for up to 510 fs after the hardest collision while a halogen, or a projectile heavier than He, is driven in and most of the energy is potential, since it may then rebound. If a bond has changed, an atom other than H is over 2 Å from its place, or the slab has gained or lost an atom, it's then relaxed with its back held, which is a sudden quench.", "surface": "The slab was cut from the bulk crystal, with 7 atomic layers. The lowest 2 are held at the bulk's places. The cell is narrower than the usual one, in which the electrons converged too slowly. That should matter little, since He of this energy hardly moves W. For this impact it was thickened by 1.6 Å of its crystal. The cell is W₆₄, over 80 Å², and 11.1 Å thick. Here only 8 atoms count as its back, and the rest are free. In r²SCAN its top layer relaxed into the c(2×2) zigzag, with its atoms 0.28 Å to either side of their ideal places.", "known_errors": "This is one trajectory, and no yield or mean. The first collision changes smoothly with the aim and the energy, but what leaves and what damage stays can change wholly with a shift of a few tenths of an Å, as a real surface's vibrations would bring. The surface is undamaged, where one under a plasma is soon disordered. The electrons stay in their ground state, so an ion's neutralisation energy and any heating of the electrons are left out. Along the part of its path that lies no more than 1 Å outside the slab, Lindhard and Scharff's formula puts the projectile's loss to them at 2.1 eV (8% of its energy), which is only a rough guide for so slow an atom. The usual cells' sizes and frictions were tested with the learned potential NEP89 and a ZBL repulsion, on 780 impacts of Ar at 25 to 75 eV on 13 surfaces, against cells of about 800 to 1,500 atoms, which for the amorphous ones were wider but no deeper. The projectile's fate was the same in 97%, and the energy that it kept differed by a mean 0.4% of the impact's. Where either cell lost an atom off its top, both lost as many in about 70%. The counts of broken bonds differed by 28% of their mean. In r²SCAN this method passed our check against measured scattering and trapping of noble gases on Pt and W, which doesn't test damage or sputtering. For Xe of 4 to 14 eV on Pt(111), the 89 of 96 trajectories that left at the measured angles lost a mean 47% of their energy, against 53% measured at 800 K (Rettner, Barker and Bethune, Phys. Rev. Lett. 67, 2183 (1991), read off a later replot). Their mean error was 11% of the loss, and 34% of its larger changes, of which 94% had the right sign. That met the mark that we had set beforehand. Of He atoms of 8, 15 and 25 eV on W(100), in a narrower cell of 64 atoms with the c(2×2) reconstruction, 0 of 32, 4 of 32, 9 of 32 weren't reflected, which a thin slab and a short run overstate, against 1%, 6%, 20% measured (van Gorkum and Kornelsen, Radiat. Eff. 52, 25 (1980)). That met the mark that we had set beforehand.", "depths": "Depths count down from the host's top, which is the highest atom of its own elements in the slab at rest, outside any loose molecule, and are negative above that. Bonds are judged by distance.", "first_atoms_near_the_line_of_flight_in_r²SCAN": [{"atom": "W", "depth_Å": 0.0, "off_the_line_by_Å": 0.7, "bonded_to": "9 W", "its_shortest_bond_Å": 2.49, "Bader_charge_e": -0.11}, {"atom": "W", "depth_Å": 1.5, "off_the_line_by_Å": 1.57, "bonded_to": "13 W", "its_shortest_bond_Å": 2.49, "Bader_charge_e": 0.07}, {"atom": "W", "depth_Å": 3.1, "off_the_line_by_Å": 0.66, "bonded_to": "14 W", "its_shortest_bond_Å": 2.71, "Bader_charge_e": 0.02}, {"atom": "W", "depth_Å": 4.66, "off_the_line_by_Å": 1.57, "bonded_to": "14 W", "its_shortest_bond_Å": 2.72, "Bader_charge_e": 0.03}], "outcome_in_r²SCAN": "The He is reflected, and keeps 23.61 eV (94.5% of its energy). Nothing else leaves within 101 fs. No bond is left broken or new.", "the_trajectory_in_r²SCAN": {"fs": 101, "steps": 109, "the_projectile's_greatest_depth_Å": -0.43, "its_closest_approaches_Å": {"W": 1.09}, "what_came_clear": [{"what": "He", "through": "the top", "clear_after_fs": 37, "kinetic_energy_far_away_eV": 23.61, "degrees_from_the_normal": 22, "turned_by_degrees": 158, "cost_of_the_rest_of_its_way_when_taken_out_eV": -0.01}], "greatest_kinetic_energy_of_one_of_the_slab's_atoms_eV": {"W": {"in_the_trajectory": 0.84, "from_a_head-on_collision_of_two_free_atoms": 2.09}}, "where_the_energy_is_at_the_end_eV": {"the_motion_of_all_that_left": 23.61, "the_motion_of_all_that_stayed": 0.45, "potential_energy": 0.87, "taken_up_by_friction": 0.04, "lost_by_the_total's_error": 0.02}, "some_steps": {"columns": ["fs", "the projectile's depth, Å", "its kinetic energy, eV", "its nearest atom, Å", "the slab's kinetic energy, eV", "the potential energy, eV"], "rows": [[0.4, -3.42, 24.97, "W 3.49", 0.0, 0.03], [2.2, -2.77, 24.9, "W 2.86", 0.0, 0.1], [4.1, -2.12, 24.74, "W 2.24", 0.0, 0.26], [6.0, -1.47, 23.69, "W 1.63", 0.0, 1.29], [8.1, -0.84, 12.29, "W 1.13", 0.07, 12.71], [8.6, -0.75, 9.94, "W 1.09", 0.17, 15.08], [10.8, -0.54, 20.17, "W 1.45", 0.78, 4.02], [12.8, -0.48, 21.32, "W 2.06", 0.84, 2.87], [18.9, -0.45, 21.44, "W 1.80", 0.83, 2.75], [25.0, -0.68, 21.12, "W 1.54", 0.76, 3.11], [31.4, -2.03, 23.39, "W 2.06", 1.07, 0.53], [37.2, -3.84, 23.6, "W 3.93", 0.92, 0.42], [82.6, null, null, null, 0.62, 0.73]]}}, "the_hardest_collision": {"about": "The step with the greatest force on the projectile, before anything had left. Its potential energy counts from the slab at rest and the projectile far away, and is a single point in each method on r²SCAN's structures. ", "fs": 8.6, "depth_Å": -0.75, "nearest_atom": "W", "distance_Å": 1.09, "r²SCAN_force_eV_per_Å": 68.6, "the_projectile's_kinetic_energy_eV": 9.94, "potential_energy_eV": {"r²SCAN": 15.08, "r²SCAN+rVV10": 15.04, "PBEsol": 14.63, "RPBE": 15.45}, "the_methods'_spread": "0.82 eV, which is 3% of the impact's energy", "potential_energy_in_tests_eV": {"r²SCAN with a cutoff of 600 eV": 14.91}}, "starting_structure": {"about": "36 atoms at and beneath the first contact, relaxed in r²SCAN. All places are in Cartesian Å, with x and y from the aim, and z from the host's top. The line of flight crosses x = y = 0 at z = 2.00.", "cell": [[0.0, 8.942, 0.0], [-8.942, -4.471, 0.0], [0.0, 0.0, 25.1]], "atoms": ["W -0.66 -0.25 0.00", "W 1.55 -1.93 0.00", "W 1.55 2.55 0.00", "W -2.92 -1.92 0.00", "W 3.81 -0.25 0.00", "W -2.92 2.55 0.00", "W -0.66 4.22 0.00", "W -5.13 -0.24 0.00", "W 1.56 0.07 -1.50", "W -0.67 2.23 -1.50", "W -0.67 -2.24 -1.50", "W -2.91 0.07 -1.50", "W 3.80 2.23 -1.50", "W 3.80 -2.24 -1.50", "W 1.56 -4.40 -1.50", "W -2.91 -4.40 -1.50", "W -0.66 0.02 -3.10", "W 1.57 -2.19 -3.10", "W 1.57 2.28 -3.10", "W -2.90 -2.18 -3.10", "W -2.90 2.29 -3.10", "W 3.81 0.02 -3.10", "W -0.66 -4.45 -3.10", "W -5.14 0.02 -3.10", "W 1.57 0.04 -4.66", "W -0.66 -2.20 -4.66", "W -0.66 2.27 -4.66", "W -2.90 0.04 -4.66", "W 3.81 -2.20 -4.66", "W 3.81 2.27 -4.66", "W 1.57 -4.43 -4.66", "W -2.90 -4.43 -4.66", "W -0.66 0.04 -6.27", "W 1.58 -2.19 -6.27", "W 1.58 2.28 -6.27", "W -2.89 -2.19 -6.27"]}, "run_times": ["r²SCAN relaxation in VASP, 3 runs (64 atoms): 2,251 to 3,655 s each on 32 vCPUs (AMD EPYC).", "single points of a free atom or molecule in VASP, in several spin states (r²SCAN), 2 runs (1 atoms): 33 to 42 s each on 16 vCPUs (AMD EPYC).", "a leg of a r²SCAN trajectory in VASP (65 atoms): 8,013 s on 32 vCPUs (Intel Xeon).", "single points in VASP (r²SCAN, r²SCAN+rVV10, PBEsol, RPBE), 2 runs (64 to 65 atoms): 1,085 to 1,292 s each on 32 vCPUs (Intel Xeon).", "single points of a free atom or molecule in VASP, in several spin states (r²SCAN, r²SCAN+rVV10, PBEsol, RPBE) (1 atoms): 79 s on 16 vCPUs (AMD EPYC).", "r²SCAN single point in VASP, with Bader's charges by critic2 (64 atoms): 726 s on 32 vCPUs (Intel Xeon).", "single point in VASP (r²SCAN), 2 runs (64 to 65 atoms): 1,729 to 3,433 s each on 32 vCPUs (AMD EPYC)."]}